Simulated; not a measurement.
{"formula": "Ag6BrF7", "space_group": "R3", "property": "effective masses", "method": {"name": "r²SCAN without spin–orbit coupling or phonons, as the bare bands' conductivity masses, averaged over each edge's carriers at 300 K", "program": "The DFT code and BoltzTraP2 26.3.1"}, "notes": ["A carrier's mass is the harmonic mean over directions.", "The distance to the next band is the least at one k-point, among the states within 0.1 eV of the edge.", "Coordinates of k are in the reciprocal axes of the conventional cell.", "The remaining notes are on the crystal's structure and ground state.", "r²SCAN puts Cu's and Ag's filled d levels too high, so such a compound's gap is typically 1 to 2 eV too narrow, and can close."], "caution": "Some of these results are doubtful; see the notes after them.", "structure": {"cell": {"a": 7.049, "c": 15.51}, "sites": [["Ag", "9b", 0.0052, 0.3138, 0], ["Ag", "9b", -0.001, 0.6459, 0.1808], ["Br", "3a", 0, 0, 0.6004], ["F", "3a", 0, 0, 0.9546], ["F", "9b", 0.0153, 0.7559, 0.3605], ["F", "9b", 0.0498, 0.36, 0.8234]], "relaxed_in": "r²SCAN", "starting_structure": "a calculated one from the Alexandria database"}, "values": {"electron_mass_mₑ": 4.0, "electron_masses_by_direction_mₑ": {"in the ab plane": 2.8, "along c": 33}, "electron_density_of_states_mass_mₑ": 13, "effective_density_of_conduction_states_at_300_K_per_cm3": 1.1e+21, "conduction_bottom_at": "near k = (0.08, 0.17, 0.67)", "distance_to_the_next_conduction_band_eV": 1.53, "hole_mass_mₑ": 2.1, "hole_masses_by_direction_mₑ": {"in the ab plane": 1.5, "along c": 8.9}, "hole_density_of_states_mass_mₑ": 7.9, "effective_density_of_valence_states_at_300_K_per_cm3": 5.6e+20, "valence_top_at": "near k = (0.04, 0.29, 1.05)", "distance_to_the_next_valence_band_eV": 0.0}, "ground_state": {"method": "r²SCAN", "program": "dft", "energy_above_hull_meV_per_atom": 43, "magnetic_order": "none"}, "notes_on_the_results": {"notes": ["The gap of these bands, 0.14 eV, is well under HSE06's with spin–orbit coupling, 0.24, so their edges may be other states than the real ones, or have other shapes.", "The remaining notes are on the crystal's structure and ground state.", "Started from a learned potential's guess instead, DFT relaxes the crystal into another form, with space group P1 and 16.29 Å³ per atom, which is 10 meV per atom lower, and which the energy above the hull doesn't count."], "on_the_method": {"known_error": "We have no test on bands as narrow as its electrons', whose masses depend strongly on the functional, and whose real carriers often hop as small polarons."}}, "run_times": {"this_property": ["r²SCAN single point with band energies, 5 runs (14 atoms, 98 k-points): from 6 s (bands at 56 k-points) to 78 s (bands at 320 k-points) on 16 vCPUs, summing to 2.8 min.", "r²SCAN single point with band energies (14 atoms, 98 k-points, bands at 2 k-points): 28 s on 4 vCPUs (Intel Xeon).", "BoltzTraP2, band interpolation and Boltzmann transport (14 atoms, 4 bands, 566 irreducible k-points): 8 s on 4 vCPUs (AMD EPYC).", "Together these used 48 vCPU-minutes."]}}